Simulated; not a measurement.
{"formula": "Ca(BH4)2", "space_group": "P4_2/m", "property": "refractive index and optical absorption", "method": {"name": "r²SCAN by independent particles, moved to HSE06's gap, without excitons, local fields, phonons or spin–orbit coupling", "program": "dft", "known_error": "In our tests on 54 crystals with direct gaps over 1.2 eV, it missed the refractive index measured below the gap by 3% on average, while Abbe numbers were about a quarter too high, and absorption near the edge was often only half the measured."}, "notes": ["The onsets share the error of HSE06's gap. In our tests on 19 crystals other than halides to which it gave over 6 eV, HSE06 missed the measured gap, mostly an edge of absorption, by 0.65 eV on average, and was usually too narrow.", "The remaining notes are on the crystal's structure and ground state.", "The gap in r²SCAN is typically 20 to 30% too narrow, by our tests."], "caution": "The crystal's structure or ground state is in some doubt; see the notes after the results.", "structure": {"cell": {"a": 6.685, "c": 4.373}, "sites": [["Ca", "2c", 0, 0.5, 0], ["B", "4j", 0.2792, 0.1845, 0], ["H", "4j", 0.0982, 0.1734, 0], ["H", "4j", 0.3336, 0.0111, 0], ["H", "8k", 0.2733, 0.6599, 0.2742]], "relaxed_in": "r²SCAN", "starting_structure": "a calculated one from the Materials Project"}, "values": {"refractive_index_at_long_wavelengths": 1.65, "electronic_permittivity": 2.73, "refractive_index_at_589_nm": 1.67, "refractive_index_at_589_nm_by_polarisation": {"across c": 1.67, "along c": 1.68}, "birefringence_at_long_wavelengths": 0.014, "birefringence_at_589_nm": 0.015, "abbe_number": 44, "onset_of_direct_absorption_at_1_per_μm_eV": 6.83, "onset_above_band_gap_eV": 0.26, "onset_of_direct_absorption_at_10_per_μm_eV": 7.14, "direct_absorption_at_589_nm_per_μm": 0, "efficiency_of_an_ideal_solar_cell_0.5_μm_thick_by_direct_absorption_percent": 0.0}, "ground_state": {"method": "r²SCAN", "program": "dft", "energy_above_hull_meV_per_atom": 9, "magnetic_order": "none"}, "notes_on_the_results": {"notes": ["Every transition is moved up by 0.94 eV, which makes the least direct gap 6.75 eV, as in HSE06. The band gap in HSE06 is 6.58 eV, and without phonons nothing is absorbed between the two.", "The transition across r²SCAN's least direct gap, at M, is allowed: its Kane energy 2|p|²/m is 1.05 eV, as a mean over polarisations (1.6 across c and 0.00 along c). That is summed over the 2 transitions within about 0.03 eV of the lowest.", "Some polarisation reaches 1 per μm at 6.79 eV, and at 7.02 eV all of them do, a spread of 0.23 eV. By axis, it is first reached at 6.79 eV across c and 7.02 eV along c.", "Up to 14 eV, the mean ε₂, smoothed by 0.1 eV, has peaks of 4.0 at 8.3 eV, 4.4 at 9.4 eV, 3.6 at 11.1 eV and 3.3 at 12.3 eV.", "The remaining notes are on the crystal's structure and ground state.", "The crystal's relaxation began in space group P4_2 with 22 atoms in the primitive cell, and ended within 0.03 Å of the higher symmetry of space group P4_2/m.", "The crystal lies 9 meV per atom above another structure of this formula, one from the Materials Project in space group Fddd."]}, "run_times": {"this_property": ["HSE06 single point with band energies (22 atoms, 45 k-points, bands at 6 k-points): 10 s on 16 vCPUs (AMD EPYC).", "r²SCAN single point with independent-particle optics (22 atoms, 90 k-points, 45-point k-mesh for the optics, 88 bands, k·p interpolation between the k-points): 23 s on 4 vCPUs (AMD EPYC).", "r²SCAN single point with independent-particle optics (22 atoms, 90 k-points, 1 k-point for the optics, 48 empty bands): 9 s on 4 vCPUs (AMD EPYC).", "Together these used 4.8 vCPU-minutes."]}}